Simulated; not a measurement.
{"formula": "NbAu2", "space_group": "P6/mmm", "property": "surface energy and work function", "of": {"face": "(0 0 0 1)", "termination": "half a plane of Nb, with 2 Au at 1.37 Å beneath it as cut"}, "method": {"name": "r²SCAN on a slab", "program": "dft", "known_error": "In our r²SCAN tests, work functions were 0.2 eV too low on average and up to 0.7 (37 faces of 16 crystals), and five elements' mean surface energies within 21% of measurement; compounds' are untested."}, "notes": ["The surface stress is rough: in our test on one face of a metal, it went from 0.8 to 1.9 N/m with the mesh and the thickness.", "The cut leaves half of one plane on each side, and a face that ends in a whole plane can have very different values.", "The cut breaks 31.9 Nb–Au (3.02 Å), 10.6 Au–Au (2.74 Å) and 5.3 Nb–Nb (2.74 Å) bonds per nm², for the two new faces together.", "The slab is bare and stoichiometric. A learned potential (PET-OMat) chose its cut and starting positions, from which r²SCAN relaxed it. A reconstruction may have been missed, and no other thickness was tried.", "The values leave out spin–orbit coupling."], "caution": "The crystal's structure or ground state is in some doubt; see the notes after the results.", "values": {"surface_energy_J_per_m2": 1.63, "work_function_eV": 4.42, "tensile_surface_stress_averaged_over_directions_N_per_m": 2.1, "outer_atoms_move_out_from_slab_middle_A": {"Nb": -0.35}}, "structure": {"cell": {"a": 4.662, "c": 2.743}, "sites": [["Nb", "1a", 0, 0, 0], ["Au", "2d", "1/3", "2/3", 0.5]], "relaxed_in": "r²SCAN", "starting_structure": "a measured one from the Crystallography Open Database", "slab": {"atoms": 36, "thickness_A": 16.5, "surface_cell": {"a": 4.66, "b": 8.07, "gamma": 90.0}}}, "ground_state": {"method": "r²SCAN", "program": "dft", "energy_above_hull_meV_per_atom": 0, "magnetic_order": "none"}, "notes_on_the_results": {"notes": ["Another cut of this face gives 1.72 J/m², as the mean of its two sides.", "The remaining notes are on the crystal's structure and ground state.", "Learned potentials relaxed some other structures of this formula and put them higher, and DFT didn't calculate them, so one may still be lower."]}, "run_times": {"this_property": ["The learned potential PET-OMat, screening and relaxations of candidate slabs, 4 runs (at most 112 atoms): from 21 s (1 face) to 80 s (11 faces) on 16 vCPUs (AMD EPYC), summing to 2.5 min.", "r²SCAN relaxation in a fixed cell, 4 runs (cell with vacuum): from 41 s (12 atoms, 112 k-points, 3 steps) to 4.8 min (36 atoms, 40 k-points, 5 steps) on 16 vCPUs, summing to 8.2 min.", "r²SCAN single point, 4 runs: from 14 s (6 atoms, 2,016 k-points) to 1.7 min (36 atoms, 84 k-points, cell with vacuum) on 16 vCPUs, summing to 3.0 min.", "r²SCAN single point, 4 runs: from 7 s (3 atoms, 3,456 k-points) to 99 s (18 atoms, 144 k-points, cell with vacuum) on 4 vCPUs, summing to 2.5 min.", "Together these used 3.8 vCPU-hours.", "These runs were for 4 cuts of its faces together."]}}